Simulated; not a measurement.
{"formula": "Tm2Ni3B6", "space_group": "Cmmm", "property": "electric field gradients and quadrupole couplings", "method": {"name": "r²SCAN", "program": "our DFT code", "known_error": "In our tests on 74 crystals, none a known magnet or with a U, 83 quadrupole couplings lay typically 10% from the measured ones, but small ones can be far off, and in four salts with nearly degenerate d orbitals Fe's Mössbauer splittings were mostly 1.6 to 3 times too large."}, "notes": ["The gradients are for atoms at rest. Vzz is the tensor's principal value of largest size. A coupling is the size of eQVzz/h, for the isotope's tabulated quadrupole moment Q (Stone, IAEA, INDC(NDS)-0833, 2021). A site's number counts its element's sites in the structure's order.", "The gradients are those of the magnetic state, whose order, uneven filling of the orbitals or slight distortion can give a site a gradient or an asymmetry that the structure's symmetry forbids. Where it makes a site's atoms differ, the largest is given. An NQR line leaves out the hyperfine field of that order, which would split it.", "In our tests on five metals of lanthanides with 4f in the core, each relaxed in both codes, our DFT code's and VASP's gradients at atoms other than the lanthanide and Pt differed by up to a quarter, and small ones and their asymmetries by more.", "Any hyperfine field from the 4f moments of Tm is left out.", "The remaining notes are on the crystal's structure and ground state.", "Tm is calculated as trivalent, with its 4f electrons held in the core, so their moment and levels are left out. Its PAW file is pslibrary's, regenerated with an added f projector that was set by agreement with VASP."], "caution": "Some of these results are doubtful; see the notes after them.", "values": {"sites": {"Tm": {"Vzz_1e21_V_per_m2": null}, "Ni1": {"Vzz_1e21_V_per_m2": 0.46, "asymmetry": 0.5, "isotope": "61Ni", "quadrupole_coupling_size_MHz": 1.8, "highest_NQR_line_MHz": 0.939}, "Ni2": {"Vzz_1e21_V_per_m2": -2.0, "asymmetry": 0.96, "isotope": "61Ni", "quadrupole_coupling_size_MHz": 7.84, "highest_NQR_line_MHz": 4.49}, "B1": {"Vzz_1e21_V_per_m2": 0.77, "asymmetry": 0.76, "Vzz_axis": "along c", "isotope": "11B", "quadrupole_coupling_size_MHz": 0.757, "highest_NQR_line_MHz": 0.413}, "B2": {"Vzz_1e21_V_per_m2": -0.81, "asymmetry": 0.27, "Vzz_axis": "at 20° to its shortest bond (to B)", "isotope": "11B", "quadrupole_coupling_size_MHz": 0.798, "highest_NQR_line_MHz": 0.404}}}, "structure": {"cell": {"a": 7.63, "b": 8.569, "c": 3.422}, "sites": [["Tm", "4i", 0, 0.2245, 0], ["Ni", "2c", 0.5, 0, 0.5], ["Ni", "4g", 0.2734, 0, 0], ["B", "4h", 0.1126, 0, 0.5], ["B", "8q", 0.2337, 0.3502, 0.5]], "relaxed_in": "r²SCAN", "starting_structure": "a calculated one from the Materials Project"}, "ground_state": {"method": "r²SCAN", "program": "our DFT code", "energy_above_hull_meV_per_atom": 0, "magnetic_order_without_4f_moments": "ferromagnetic"}, "notes_on_the_results": {"notes": ["In 10²¹ V/m², Vzz comes out as +7.09 (asymmetry 0.94) at Tm. That isn't given as a value, since the 4f electrons are frozen as a round shell, which leaves out their own gradient.", "By Löwdin's projections, B1's p orbital along the axis of Vzz holds 0.90 electrons, and the two across it 0.89 each on average; B2's p orbital along the axis of Vzz holds 0.89 electrons, and the two across it 0.90 each on average. These counts move charge from anions to cations, so they compare only between sites with like neighbours, and to about 0.03 electron. In our tests an imbalance of under 0.2 electron followed the gradient poorly.", "The gradient at Ni1 and Ni2 is less sure than the known error says. In our repeats of gradients over 0.3 × 10²¹ V/m² that passed our other checks, our DFT code's and VASP's sizes differed by over a quarter at 17 of 48 sites of Ni and 12 of 44 of Ir, against 4% of all others.", "At Ni1 and Ni2, a coarser mesh of k-points may change the gradient by up to a quarter, or by 0.04 × 10²¹ V/m² where it is small.", "Where the asymmetry is near 1, Vzz's sign and axis say little.", "The remaining notes are on the crystal's structure and ground state.", "DFT often gives a metal weak moments, outside its 4f shells, that the real one lacks, so this one's may not be real."]}, "run_times": {"this_property": ["Our DFT code, r²SCAN single point with electric field gradients, 2 runs (11 atoms, spin-polarised): 34 s (784 k-points) and 76 s (1,782 k-points) on 16 vCPUs (AMD EPYC).", "Our DFT code, r²SCAN single point (11 atoms, 768 k-points, spin-polarised): 49 s on 16 vCPUs (AMD EPYC).", "Together these used 42 vCPU-minutes."]}}